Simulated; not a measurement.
{"formula": "ThRu3B2", "space_group": "P6/mmm", "property": "electron–phonon coupling and superconductivity", "method": {"name": "An attempt at harmonic phonons and their coupling to the electrons by linear response in r²SCAN, without spin–orbit coupling", "program": "dft", "known_error": "In our tests, several metals that have been made had an imaginary phonon in PBEsol, and of the 48 that didn't, three had one in r²SCAN."}, "values": {"electron_phonon_coupling_lambda": null, "superconducting_temperature_K": null}, "structure": {"cell": {"a": 5.515, "c": 3.075}, "sites": [["Th", "1a", 0, 0, 0], ["Ru", "3g", 0.5, 0, 0.5], ["B", "2c", "1/3", "2/3", 0]], "relaxed_in": "r²SCAN", "starting_structure": "a measured one from the Crystallography Open Database"}, "measured": ["The measured superconducting critical temperature is 1.79 K (quoted by Buzea and Yamashita, arXiv:cond-mat/0108265, 2001)."], "ground_state": {"method": "r²SCAN", "program": "dft", "energy_above_hull_meV_per_atom": 18, "magnetic_order": "none"}, "notes_on_the_results": {"notes": ["No value is given. In r²SCAN it has an imaginary harmonic phonon, of 5.1i meV at q = (0.5, 0, 0.5) in the reciprocal axes of the cell that is given. The crystal may distort, or be held by its atoms' own motion, or the functional may be wrong. In that phonon, Th has 93% of the atoms' mean square displacement. That displacement is 93% in the plane of a and b. Of the mean square motion between Th and its nearest neighbours (Ru, B and Th), 25% is along the bonds and the rest across them. Spin–orbit coupling is left out, which may matter with Th."]}, "run_times": {"this_property": ["r²SCAN single point, 2 runs (6 atoms): 5 s (128 k-points) and 11 s (1,296 k-points) on 4 vCPUs.", "r²SCAN relaxation (6 atoms, 588 k-points, 3 steps): 11 s on 4 vCPUs (Intel Xeon Platinum 8375C).", "r²SCAN DFPT electron–phonon coupling with its ground state, Boltzmann resistivity and Eliashberg equations, stopped early after an imaginary phonon (6 atoms, 432 k-points, 16-point q-mesh): 2.1 min on 16 vCPUs (Intel Xeon).", "Together these used 36 vCPU-minutes."]}}